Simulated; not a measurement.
{"formula": "YMn4Al8", "space_group": "I4/mmm", "property": "altermagnetism and spin splitting", "method": {"name": "r²SCAN", "program": "dft", "known_error": "Its classing of a given order agreed with a second analysis for all 137 antiferromagnets in our tests, so it is as sure as the calculated order and structure."}, "notes": ["The remaining notes are on the crystal's structure and ground state.", "A non-collinear magnetic order, of which none was calculated, may be lower.", "r²SCAN can give a metal moments that are too large, or that the real one lacks, and can choose the wrong order."], "caution": "The crystal's structure or ground state is in some doubt; see the notes after the results.", "values": {"is_altermagnet": false, "largest_spin_moment_within_a_sphere_μB": 2.74, "best_other_order_less_best_altermagnet_meV_per_magnetic_atom": -67}, "structure": {"cell": {"a": 8.892, "c": 5.088}, "sites": [["Y", "2a", 0, 0, 0], ["Mn", "8f", 0.25, 0.25, 0.25], ["Al", "8i", 0.3421, 0, 0], ["Al", "8j", 0.2786, 0.5, 0]], "relaxed_in": "r²SCAN", "starting_structure": "a calculated one from the Materials Project"}, "ground_state": {"method": "r²SCAN", "program": "dft", "energy_above_hull_meV_per_atom": 0, "magnetic_order": "antiferromagnetic"}, "notes_on_the_results": {"notes": ["In the calculated order, spins are opposed in all of the Mn–Mn pairs at 2.54 Å. The real crystal's pattern can be another.", "It isn't an altermagnet, since a translation takes one spin's atoms to the other's, which makes the two spins' bands the same at every k-point. Of the orders that were searched, the best altermagnet lies 67 meV per Mn higher. That compares the best order of each sort on the structure and k-points of the search's rougher runs, and so leaves out what each gains by relaxing.", "The remaining notes are on the crystal's structure and ground state.", "Against the structure on which the magnetic orders were first compared, the lowest one's relaxation strains the crystal by up to 2.3%."]}}